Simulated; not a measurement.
{"formula": "La2Mg3Sn2", "space_group": "C2/m", "property": "electric field gradients and quadrupole couplings", "method": {"name": "r²SCAN", "program": "dft", "known_error": "In our tests on 74 crystals, 83 quadrupole couplings of various elements lay typically 10% from the measured ones, and within 25% four times in five, though small ones can be far off."}, "notes": ["The gradients are for atoms at rest. Vzz is the tensor's principal value of largest size. A coupling is the size of eQVzz/h, for the isotope's tabulated quadrupole moment Q (Stone, IAEA, INDC(NDS)-0833, 2021). A site's number counts its element's sites in the structure's order.", "Spin–orbit coupling is left out, which can move the gradients at and beside Sn. In our tests it moved some heavy elements' by next to nothing, and Bi's in Bi₂Se₃ by over half."], "caution": "Some of these results are doubtful; see the notes after them.", "structure": {"cell": {"a": 11.558, "b": 4.712, "c": 7.618, "beta": 111.56}, "sites": [["La", "4i", 0.3527, 0, 0.2229], ["Mg", "2a", 0, 0, 0], ["Mg", "4i", 0.1087, 0, 0.4306], ["Sn", "4i", 0.3491, 0, 0.7671]], "relaxed_in": "r²SCAN", "starting_structure": "a calculated one from the Alexandria database"}, "values": {"sites": {"La": {"Vzz_1e21_V_per_m2": 8.49, "asymmetry": 0.42, "Vzz_axis": "towards a neighbouring Sn", "isotope": "139La", "quadrupole_coupling_size_MHz": 42.3, "highest_NQR_line_MHz": 8.89}, "Mg1": {"Vzz_1e21_V_per_m2": -0.84, "asymmetry": 0.02, "isotope": "25Mg", "quadrupole_coupling_size_MHz": 4.06, "highest_NQR_line_MHz": 1.22}, "Mg2": {"Vzz_1e21_V_per_m2": -0.48, "asymmetry": 0.49, "isotope": "25Mg", "quadrupole_coupling_size_MHz": 2.3, "highest_NQR_line_MHz": 0.661}, "Sn": {"Vzz_1e21_V_per_m2": 8.55, "asymmetry": 0.92}}}, "ground_state": {"method": "r²SCAN", "program": "dft", "energy_above_hull_meV_per_atom": 80, "magnetic_order": "none"}, "notes_on_the_results": {"notes": ["At Mg1, Mg2 and Sn, a coarser mesh of k-points may change the gradient by up to a quarter, or by 0.04 × 10²¹ V/m² where it is small.", "Where the asymmetry is near 1, Vzz's sign and axis say little."]}, "run_times": {"this_property": ["r²SCAN single point with electric field gradients, 2 runs (7 atoms): 12 s (972 k-points) and 28 s (2,112 k-points) on 16 vCPUs (AMD EPYC)."]}}